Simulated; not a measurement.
{"formula": "RbTcH2Br8", "space_group": "C2/m", "property": "magnetic ground state among collinear orders", "method": {"name": "r²SCAN+rVV10", "program": "dft", "known_error": "On oxides and halides that come out as metals without a U in our tests, it told rightly whether a magnet has a net moment or is an antiferromagnet in 25 of 44, and gave moments to 32 of 38 that have no magnetic order. Its competing phases and elements may have used any of our builds. Put on one zero, their energies agreed within 0.13 meV per atom in nine of ten, but about one magnetic run in fifty ended in another state."}, "notes": ["The moments are spins alone, and a site's is that within a sphere whose radius is about 0.4 of its atom's shortest bond. That holds only a third to three quarters of a 4d or 5d ion's spin.", "A label such as Br1 counts that element's sites, in the structure's order.", "The polarisation is averaged over about 0.1 eV.", "Without a U, r²SCAN+rVV10 can turn an insulating oxide or halide with moments into a metal.", "r²SCAN+rVV10 can give a metal moments that are too large, or that the real one lacks, and can choose the wrong order."], "caution": "Some of these results are doubtful; see the notes after them.", "values": {"magnetic_order": "ferromagnetic", "kind_of_order_is_decided_in_this_method": false, "net_moment_μB_per_formula_unit": 2.02, "magnetisation_T": 0.07, "site_moments_μB": {"Tc": 1.83, "Br1": -0.1}, "spin_polarisation_at_fermi_level_percent": 72, "list_of_orders": [{"order": "parallel spins", "energy_meV_per_magnetic_atom": 0}, {"order": "spins opposed in none of the Tc–Tc pairs at 6.43 Å and all at 9.24 Å", "energy_meV_per_magnetic_atom": 1.8}, {"order": "spins opposed in 1/4 of the Tc–Tc pairs at 6.43 Å and none at 9.24 Å", "energy_meV_per_magnetic_atom": 23}, {"order": "spins opposed in half of the Tc–Tc pairs at 6.43 Å and none at 9.24 Å", "energy_meV_per_magnetic_atom": 33}, {"order": "spins opposed in all of the Tc–Tc pairs at 6.43 Å and none at 9.24 Å", "energy_meV_per_magnetic_atom": 64}]}, "structure": {"cell": {"a": 10.813, "b": 6.966, "c": 9.245, "beta": 102.9}, "sites": [["Rb", "2a", 0, 0, 0], ["Tc", "2c", 0, 0, 0.5], ["H", "4i", 0.2876, 0, 0.7725], ["Br", "4i", 0.2339, 0, 0.514], ["Br", "4i", 0.3213, 0, 0.9342], ["Br", "8j", 0.0299, 0.2535, 0.6937]], "relaxed_in": "r²SCAN+rVV10", "starting_structure": "a calculated one from the Alexandria database"}, "ground_state": {"method": "r²SCAN+rVV10", "program": "dft", "energy_above_hull_meV_per_atom": 62}, "notes_on_the_results": {"notes": ["A second start reached a lower form with another magnetic state, so the kind of order isn't decided.", "By their coarse meshes of k-points, the list's energies can be several meV off.", "The crystal's relaxation began in space group P-1 with 12 atoms in the primitive cell, and ended within 0.03 Å of the higher symmetry of space group C2/m.", "The crystal's strongest bonds, judged by their lengths, formed layers before its relaxation, and now form a three-dimensional network.", "Started from a learned potential's guess instead, DFT relaxes the crystal into another form, with space group P-1 and 27.27 Å³ per atom, which is 6 meV per atom lower, and which the energy above the hull doesn't count. That form is antiferromagnetic, with moments of up to 1.99 μB within atomic spheres.", "The magnetic order is undecided, since the lowest states are too close to rank with confidence. One of them has opposed spins and no net moment, and the values are for another.", "This is the lowest state found from 12 collinear starts. The list's distances and energies, per Tc, are from rougher runs with fewer k-points, on the structure relaxed from parallel spins. With the two compared states relaxed and with the full k-points, the best other state lies 1.9 meV per Tc higher. The list leaves out further states, from +34 up.", "The ground state's Fermi level lies about 0.6 eV below a gap of about 0.7 eV, with 1 hole between them for every 12 atoms. The minority spin has a gap of 1.27 eV, with the Fermi level within 0.05 eV of its lower edge."]}}